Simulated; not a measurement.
{"formula": "ZnInRhO4", "space_group": "Imma", "property": "orbital make-up of the electronic states", "method": {"name": "r²SCAN, with Löwdin's projections of the states", "program": "our DFT code", "known_error": "In our tests on 61 crystals, our DFT code and VASP agreed within 0.05 eV on a centre and 1 point on a share nine times in ten, but another choice of orbitals often changes a share by 10 to 60% of itself, and typically moves a centre by 0.1 eV, or by 0.3 for an early metal's d and 0.7 for a metal's p."}, "notes": ["Our DFT code projects the states on free atoms' orbitals, made orthogonal by Löwdin's method, and our own script averages over energy, so counts and shares are approximate.", "A shell's centre is the mean energy of the middle 80% of its filled states, over all its element's atoms, and its marks are the means around their 10% and 90% points. Its count includes its share of the bonds, so a formally empty shell has one too.", "What a shell has below the lowest energy that is counted, as in the 2s bands of N, O and F, is left out, so its count can be short.", "In our tests against measurement (in arXiv:1505.05245 and arXiv:2007.11150), r²SCAN put the d states of Zn and Cd 1.6 to 3.2 eV too high.", "Energies are from the valence-band top, and states are counted down to −12 eV, or −17 for Zn 3d and In 5s. A shell may have gaps between its marks, so its centre is a mean and needn't be a level. Weight in a distant band can pull a mark far out, and the centre too.", "The shares of the highest filled and the lowest empty state are means over any states that are degenerate with them. Those within 0.3 eV can differ, since a flatter band nearby can outweigh that state.", "The rest of the states lies in shells that aren't named, such as most elements' outer s, or in no orbital, as between the atoms. Most metals' empty p shells aren't projected on, so their neighbours' counts and shares take in part of that weight.", "These states are calculated without spin–orbit coupling, which would split In 5p.", "The remaining notes are on the crystal's structure and ground state.", "The gap of an oxide of Zn, Cd, In or tetravalent Sn in r²SCAN is often half the real one."], "structure": {"cell": {"a": 6.138, "b": 6.215, "c": 8.686}, "sites": [["Zn", "4e", 0, 0.25, 0.6192], ["In", "4a", 0, 0, 0], ["Rh", "4c", 0.25, 0.25, 0.25], ["O", "8h", 0, 0.0243, 0.2501], ["O", "8i", 0.2402, 0.25, 0.0122]], "relaxed_in": "r²SCAN", "starting_structure": "a calculated one from the Alexandria database"}, "values": {"filled_shells": {"Zn 3d": {"electrons_per_atom": 9.9, "centre_eV": -5.78, "lower_mark_eV": -6.7, "upper_mark_eV": -3.8}, "In 5s": {"electrons_per_atom": 0.5, "centre_eV": -6.06, "lower_mark_eV": -7.5, "upper_mark_eV": -1.8}, "In 5p": {"electrons_per_atom": 0.7, "centre_eV": -5.09, "lower_mark_eV": -6.9, "upper_mark_eV": -2.8}, "Rh 4d": {"electrons_per_atom": 7.3, "centre_eV": -2.15, "lower_mark_eV": -6.1, "upper_mark_eV": -0.4}, "O 2p": {"electrons_per_atom": 5.0, "centre_eV": -4.13, "lower_mark_eV": -6.7, "upper_mark_eV": -1.7}}, "shares_within_0.3_eV_of_the_valence_band_top_percent": {"Rh 4d": 67, "O 2p": 29, "In 5s": 1, "Zn 3d": 1, "In 5p": 1, "the rest": 1}, "shares_within_0.3_eV_of_the_conduction_band_bottom_percent": {"Rh 4d": 53, "In 5p": 10, "O 2p": 10, "the rest": 27}, "shares_of_the_highest_filled_state_percent": {"Rh 4d": 67, "O 2p": 31, "In 5p": 1, "Zn 3d": 1, "the rest": 1}, "shares_of_the_lowest_empty_state_percent": {"Rh 4d": 55, "In 5p": 11, "O 2p": 5, "the rest": 29}}, "ground_state": {"method": "r²SCAN", "program": "our DFT code", "energy_above_hull_meV_per_atom": 30, "magnetic_order": "none"}, "run_times": {"this_property": ["Our DFT code, r²SCAN single point with density of states (14 atoms, 5×5×5 k-mesh, 11×11×11 k-mesh for the density of states): 21 s on 16 vCPUs (AMD EPYC)."]}}